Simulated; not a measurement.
{"formula": "SrAg3Se3", "space_group": "R-3", "property": "Bader charges", "method": {"name": "r²SCAN+rVV10, with Bader's analysis of the density", "program": "our DFT code", "known_error": "In our tests on over 100 crystals, our DFT code's and VASP's mean charges of an element differed by 0.01 e in the median, and by about 0.3 e at most, in perchlorates, where our DFT code's match a calculation with all the electrons."}, "notes": ["A Bader charge is not an oxidation state: in a salt it's usually smaller, and in an alloy it also counts how the atoms share the space.", "Our own script averages the atoms' charges, and gives any maximum of the density on a bond between two like atoms of a non-metal or metalloid to those atoms.", "Electrons between the atoms, as in an electride, count as an atom's unless the density has a maximum there."], "structure": {"cell": {"a": 7.476, "c": 21.688}, "sites": [["Ag", "18f", -0.0004, 0.3424, 0.1252], ["Sr", "6c", 0, 0, 0.3335], ["Se", "18f", 0.0002, 0.3266, 0.9181]], "relaxed_in": "r²SCAN+rVV10", "starting_structure": "a calculated one from the Alexandria database"}, "values": {"mean_charges_e": {"Ag": 0.29, "Sr": 1.48, "Se": -0.79}, "mean_basin_volumes_Å3": {"Ag": 21.0, "Sr": 18.8, "Se": 30.9}}, "ground_state": {"method": "r²SCAN+rVV10", "program": "our DFT code", "energy_above_hull_meV_per_atom": 100, "magnetic_order": "none"}, "run_times": {"this_property": ["Our DFT code, r²SCAN+rVV10 single point with Bader charges (14 atoms, 320 k-points): 40 s on 16 vCPUs (Intel Xeon)."]}}